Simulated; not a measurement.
{"formula": "Na5PuO4", "space_group": "C2/m", "property": "refractive index and optical absorption", "method": {"name": "r²SCAN by independent particles, moved to HSE06's gap, without excitons, local fields, phonons or spin–orbit coupling", "program": "dft", "known_error": "We have no test on magnets, and in our tests on 54 other crystals with direct gaps over 1.2 eV, it missed the refractive index measured below the gap by 3% on average."}, "notes": ["In a magnet one shift for all transitions is crude, and those within an ion's own shell, which colour many such crystals, are missing. With Pu, spin–orbit coupling could lower the edge by anything from almost nothing to about 1.2 eV, and no value from this spectrum is corrected for that. If p, d or f levels of Pu form a band edge, spin–orbit coupling mixes them, which can brighten a weak or forbidden transition, though not one that parity forbids, and can shrink the spread between polarisations. r²SCAN misplaces the f levels of Pu, so the transitions from or to them are unreliable.", "Spin–orbit coupling, which is left out, splits a partly filled f shell, and may change the gap and this spectrum markedly.", "The onsets share the error of HSE06's gap. We have no test on such magnets, and in our tests on four magnetic dioxides of actinides HSE06 missed the measured gap by 0.3 eV on average.", "The remaining notes are on the crystal's structure and ground state.", "A partly filled 5f shell has several states in r²SCAN, and a calculation can end in one that is up to 0.1 eV per atom above the lowest, with another gap and another ranking of the magnetic orders.", "r²SCAN puts the filled 5f levels of plutonium too high and the empty ones too low, so the real gap may be much wider than r²SCAN's, as it was by 1.5 to 2 eV in our tests of three dioxides.", "r²SCAN can choose the wrong magnetic order, or give one to a crystal that really has none."], "caution": "Some of these results are doubtful; see the notes after them.", "structure": {"cell": {"a": 14.344, "b": 3.49, "c": 6.797, "beta": 99.65}, "sites": [["Na", "2a", 0, 0, 0], ["Na", "4i", 0.3226, 0, 0.6368], ["Na", "4i", 0.3404, 0, 0.2048], ["Pu", "2c", 0, 0, 0.5], ["O", "4i", 0.1523, 0, 0.572], ["O", "4i", 0.4942, 0, 0.7247]], "relaxed_in": "r²SCAN", "starting_structure": "a calculated one from the Alexandria database"}, "values": {"refractive_index_at_long_wavelengths": 2.56, "electronic_permittivity": 6.73, "refractive_index_at_589_nm": 1.41, "refractive_index_at_589_nm_by_polarisation": {"at 30° from a": 1.31, "at 3° from b": 1.11, "at 40° from c": 1.81}, "birefringence_at_long_wavelengths": 1.03, "birefringence_at_589_nm": 0.701, "abbe_number": null, "onset_of_direct_absorption_at_1_per_μm_eV": 0.72, "onset_above_band_gap_eV": 0.4, "onset_of_direct_absorption_at_10_per_μm_eV": 0.84, "direct_absorption_at_589_nm_per_μm": 17, "efficiency_of_an_ideal_solar_cell_0.5_μm_thick_by_direct_absorption_percent": 4.8}, "ground_state": {"method": "r²SCAN", "program": "dft", "energy_above_hull_meV_per_atom": 20, "magnetic_order": "antiferromagnetic"}, "notes_on_the_results": {"notes": ["Every transition is moved down by 0.04 eV, which makes the least direct gap 0.69 eV, as in HSE06. The band gap in HSE06 is 0.32 eV, and without phonons nothing is absorbed between the two.", "The transition across r²SCAN's least direct gap is weak: its Kane energy 2|p|²/m is 0.41 eV, as a mean over polarisations. No transition at that point up to 3.0 eV higher has a mean Kane energy of 1 eV.", "Some polarisation reaches 1 per μm at 0.69 eV, and at 1.09 eV all of them do, a spread of 0.40 eV. The first polarisation lies at 29° from b and the last perpendicular to the ab plane, 81° apart.", "Up to 8 eV, the mean ε₂, smoothed by 0.1 eV, has peaks of 7.8 at 0.9 eV, 2.7 at 3.8 eV, 3.8 at 5.3 eV and 2.2 at 7.0 eV.", "Light of 589 nm lies above the direct gap, so the index there is the real part of a complex one, which we haven't tested and which can change fast with the wavelength. The mean index doesn't rise from 656 nm to 486, where it is 1.74 and 1.44, so it has no Abbe number.", "The mean indices, the absorption, its onsets and the efficiency are from n and k averaged over the three principal polarisations, whose permittivities are the eigenvalues of the complex tensor. The electronic permittivity is the mean of those eigenvalues in the static limit, and so needn't be the mean index squared. At 589 nm the three polarisations have indices of 1.11, 1.32 and 1.80, and coefficients 4πk/λ of 8.1, 38 and 4.6 per μm. The onsets that are given for single polarisations are for linear ones, which needn't be these. Where the polarisations differ much, a real film or powder can be far from their mean, depending on its grains' size and orientation. Strong transitions at lower photon energies push at least one polarisation's ε₁ near or below zero there. Local fields and those transitions' lifetimes would move and weaken that resonance, so the values at this wavelength are only rough.", "Sunlight (AM1.5G) offers 68.7 mA/cm² above the band gap of 0.32 eV, of which a film 500 nm thick on a mirror, with no reflection at its front, absorbs 59.2 by direct transitions. With only the radiative loss of a perfect absorber with that gap, a film's efficiency would be 4.8%.", "Where absorption is strong near so narrow a direct gap, a small error in that gap changes the index greatly, even at long wavelengths. So the index, the permittivity and any birefringence may be far off.", "The remaining notes are on the crystal's structure and ground state.", "The ground state's moments on plutonium are the spins alone, without the orbital moments that spin–orbit coupling brings. The real moments on plutonium, and their order, may be quite different, or they may vanish."]}, "run_times": {"this_property": ["HSE06 single point with band energies, 2 runs (20 atoms, 3×3×3 k-mesh, bands at 9 k-points, spin-polarised): 11 to 14 min each on 16 vCPUs (Intel Xeon).", "PBEsol+U single point, 2 runs (20 atoms, 8 k-points, spin-polarised): 16 to 17 s each on 4 vCPUs (Intel Xeon).", "PBEsol+U search for the lowest filling of the orbitals (20 atoms, 8 k-points, spin-polarised, light settings): 68 s on 4 vCPUs (Intel Xeon).", "r²SCAN single point with independent-particle optics, 2 runs (20 atoms, 120 k-points, spin-polarised): 42 s (1 k-point for the optics, 51 empty bands) and 49 min (92 empty bands, k·p interpolation between the k-points) on 16 vCPUs.", "Together these used 20 vCPU-hours."]}}